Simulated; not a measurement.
{"series": "Permittivity and gap: rutile TiO₂ with n times 2 Al for Ti and 1 O vacancy, in the lowest arrangement found, as a (110) film strained 50% of the way to the lattice of MoO₂", "what_changes": "the share", "about": "These values are gathered from the members' own records, and the series may have further members that aren't given here. A pair of members is compared in the methods that have both. The methods disagree on it if two put it in opposite orders, each by more than any stated margin, and it's otherwise too close to tell if one is within that margin. Signs are counted likewise. A percentage is null where the mean size is within the margin. Agreement between methods doesn't show that they're right.", "quantities": [{"quantity": "1000 over the static permittivity normal to the film", "methods_and_checks": [{"for": ["n = 0"], "about": "DFT in VASP at 0 K, in small ordered cells, from structures that the learned potential PET-MAD proposed. Each functional has its own relaxations. A ferroelectric cell's permittivity is that of one frozen domain. So a dopant or strain that makes it more polar can lower it here, and yet raise it at room temperature, by bringing the Curie point nearer. No such permittivity has a check against measurements. Of the checks against measurements that bear on such cells, r²SCAN+rVV10 passed 1 and missed 3, as the members' records say. Undoped rutile TiO₂ is much too soft here. Its permittivity in r²SCAN+rVV10 is about 270 along a and 440 along c, against a measured 90 and 167 at room temperature, and 115 and 251 at 4 K (Samara and Peercy). So it probably turns polar too readily with strain or dopants. In PBEsol even the stress-free crystal distorts, by its vibration at (½, ½, ¼), which the real one doesn't."}, {"for": ["n = 1 in 16 formula units, Ti₁₄Al₂O₃₁", "n = 1 in 8 formula units, Ti₆Al₂O₁₅"], "about": "DFT in VASP at 0 K, in small ordered cells, from structures that the learned potential PET-MAD proposed. Each functional has its own relaxations. A ferroelectric cell's permittivity is that of one frozen domain. So a dopant or strain that makes it more polar can lower it here, and yet raise it at room temperature, by bringing the Curie point nearer. No such permittivity has a check against measurements. Of the checks against measurements that bear on such cells, r²SCAN+rVV10 passed 1 and missed 4, as the members' records say. It missed the check of changes with doping and alloying. A doped cell is one arrangement in one shape of cell, either of which can decide the sign of a change. Undoped rutile TiO₂ is much too soft here. Its permittivity in r²SCAN+rVV10 is about 270 along a and 440 along c, against a measured 90 and 167 at room temperature, and 115 and 251 at 4 K (Samara and Peercy). So it probably turns polar too readily with strain or dopants. In PBEsol even the stress-free crystal distorts, by its vibration at (½, ½, ¼), which the real one doesn't."}], "members": [{"member": "n = 0", "r²SCAN+rVV10": 9.9, "LDA": 11.2}, {"member": "n = 1 in 16 formula units, Ti₁₄Al₂O₃₁", "note": "By formal charges, its ions' shifts give a polarisation in µC/cm² of 8.5 in r²SCAN+rVV10, 9.5 in PBEsol and 8.1 in the LDA. Its own record lists a doubt."}, {"member": "n = 1 in 8 formula units, Ti₆Al₂O₁₅", "note": "As the cell repeats, its added Al atoms form endless sheets of sites under 4.7 Å apart. By formal charges, its ions' shifts give a polarisation in µC/cm² of 9.1 in r²SCAN+rVV10, 10.7 in PBEsol and 7.6 in the LDA. Since the film keeps the shear of its dopants' order, lengths in its plane differ by up to 1.5% in r²SCAN+rVV10 from those of an unsheared film on that electrode, whose permittivity could differ by tens of percent. Its own record lists a doubt.", "r²SCAN+rVV10": 26.0, "PBEsol": 29.9, "LDA": 19.3}]}, {"quantity": "1000 over the mean static permittivity", "methods_and_checks": [{"for": ["n = 0"], "about": "DFT in VASP at 0 K, in small ordered cells, from structures that the learned potential PET-MAD proposed. Each functional has its own relaxations. A ferroelectric cell's permittivity is that of one frozen domain. So a dopant or strain that makes it more polar can lower it here, and yet raise it at room temperature, by bringing the Curie point nearer. No such permittivity has a check against measurements. Of the checks against measurements that bear on such cells, r²SCAN+rVV10 passed 1 and missed 3, as the members' records say. Undoped rutile TiO₂ is much too soft here. Its permittivity in r²SCAN+rVV10 is about 270 along a and 440 along c, against a measured 90 and 167 at room temperature, and 115 and 251 at 4 K (Samara and Peercy). So it probably turns polar too readily with strain or dopants. In PBEsol even the stress-free crystal distorts, by its vibration at (½, ½, ¼), which the real one doesn't."}, {"for": ["n = 1 in 16 formula units, Ti₁₄Al₂O₃₁", "n = 1 in 8 formula units, Ti₆Al₂O₁₅"], "about": "DFT in VASP at 0 K, in small ordered cells, from structures that the learned potential PET-MAD proposed. Each functional has its own relaxations. A ferroelectric cell's permittivity is that of one frozen domain. So a dopant or strain that makes it more polar can lower it here, and yet raise it at room temperature, by bringing the Curie point nearer. No such permittivity has a check against measurements. Of the checks against measurements that bear on such cells, r²SCAN+rVV10 passed 1 and missed 4, as the members' records say. It missed the check of changes with doping and alloying. A doped cell is one arrangement in one shape of cell, either of which can decide the sign of a change. Undoped rutile TiO₂ is much too soft here. Its permittivity in r²SCAN+rVV10 is about 270 along a and 440 along c, against a measured 90 and 167 at room temperature, and 115 and 251 at 4 K (Samara and Peercy). So it probably turns polar too readily with strain or dopants. In PBEsol even the stress-free crystal distorts, by its vibration at (½, ½, ¼), which the real one doesn't."}], "members": [{"member": "n = 0", "r²SCAN+rVV10": 8.6, "PBEsol": 7.4}, {"member": "n = 1 in 16 formula units, Ti₁₄Al₂O₃₁", "note": "By formal charges, its ions' shifts give a polarisation in µC/cm² of 8.5 in r²SCAN+rVV10, 9.5 in PBEsol and 8.1 in the LDA. Its own record lists a doubt."}, {"member": "n = 1 in 8 formula units, Ti₆Al₂O₁₅", "note": "As the cell repeats, its added Al atoms form endless sheets of sites under 4.7 Å apart. By formal charges, its ions' shifts give a polarisation in µC/cm² of 9.1 in r²SCAN+rVV10, 10.7 in PBEsol and 7.6 in the LDA. Since the film keeps the shear of its dopants' order, lengths in its plane differ by up to 1.5% in r²SCAN+rVV10 from those of an unsheared film on that electrode, whose permittivity could differ by tens of percent. Its own record lists a doubt.", "r²SCAN+rVV10": 16.5, "PBEsol": 15.5, "LDA": 15.2}]}, {"quantity": "the permittivity between fields of ±1 MV/cm normal to the film", "methods_and_checks": [{"for": ["n = 0"], "about": "DFT in VASP at 0 K, in small ordered cells, from structures that the learned potential PET-MAD proposed. Each functional has its own relaxations. Of the checks against measurements that bear on such cells, r²SCAN+rVV10 passed none and missed 1, as the members' records say."}, {"for": ["n = 1 in 16 formula units, Ti₁₄Al₂O₃₁", "n = 1 in 8 formula units, Ti₆Al₂O₁₅"], "about": "DFT in VASP at 0 K, in small ordered cells, from structures that the learned potential PET-MAD proposed. Each functional has its own relaxations. Of the checks against measurements that bear on such cells, r²SCAN+rVV10 passed none and missed 1, as the members' records say. A doped cell is one arrangement in one shape of cell, either of which can decide the sign of a change."}], "members": [{"member": "n = 0", "r²SCAN+rVV10": 97.0, "PBEsol": 114.0, "LDA": 86.9}, {"member": "n = 1 in 16 formula units, Ti₁₄Al₂O₃₁", "note": "Its own record lists a doubt."}, {"member": "n = 1 in 8 formula units, Ti₆Al₂O₁₅", "note": "As the cell repeats, its added Al atoms form endless sheets of sites under 4.7 Å apart. Since the film keeps the shear of its dopants' order, lengths in its plane differ by up to 1.5% in r²SCAN+rVV10 from those of an unsheared film on that electrode, whose permittivity could differ by tens of percent. Its own record lists a doubt.", "r²SCAN+rVV10": 42.2, "PBEsol": 34.8, "LDA": 132.0}]}, {"quantity": "the gap, in eV", "methods_and_checks": [{"for": ["n = 0"], "about": "DFT in VASP at 0 K, in small ordered cells, from structures that the learned potential PET-MAD proposed. Each functional has its own relaxations, but for the hybrids and any G₀W₀, which are on the r²SCAN+rVV10 structures. Of the checks against measurements that bear on such cells, HSE06 passed 1 and missed none, as the members' records say."}, {"for": ["n = 1 in 16 formula units, Ti₁₄Al₂O₃₁", "n = 1 in 8 formula units, Ti₆Al₂O₁₅"], "about": "DFT in VASP at 0 K, in small ordered cells, from structures that the learned potential PET-MAD proposed. Each functional has its own relaxations, but for the hybrids and any G₀W₀, which are on the r²SCAN+rVV10 structures. Of the checks against measurements that bear on such cells, HSE06 passed 1 and missed none, as the members' records say. A doped cell is one arrangement in one shape of cell, either of which can decide the sign of a change."}], "members": [{"member": "n = 0", "r²SCAN+rVV10": 2.33, "PBEsol": 1.98, "LDA": 1.93, "HSE06": 3.5, "dielectric-dependent hybrid": 3.18}, {"member": "n = 1 in 16 formula units, Ti₁₄Al₂O₃₁", "note": "Its own record lists a doubt.", "r²SCAN+rVV10": 2.34, "PBEsol": 2.0, "LDA": 1.94, "HSE06": 3.51, "dielectric-dependent hybrid": 3.35}, {"member": "n = 1 in 8 formula units, Ti₆Al₂O₁₅", "note": "As the cell repeats, its added Al atoms form endless sheets of sites under 4.7 Å apart. Since the film keeps the shear of its dopants' order, lengths in its plane differ by up to 1.5% in r²SCAN+rVV10 from those of an unsheared film on that electrode, whose permittivity could differ by tens of percent. Its own record lists a doubt.", "r²SCAN+rVV10": 2.56, "PBEsol": 2.17, "LDA": 2.12, "HSE06": 3.77, "dielectric-dependent hybrid": 3.75}], "agreement": {"margin": 0.02, "all methods": {"on_each_member's_sign": {"agree": 3, "disagree": 0}, "on_each_pair's_order": {"agree": 2, "disagree": 0, "too_close_to_tell": 1}}, "PBEsol against r²SCAN+rVV10": {"on_each_member's_sign": {"agree": 3, "disagree": 0}, "on_each_pair's_order": {"agree": 2, "disagree": 0, "too_close_to_tell": 1}, "mean_difference": -0.36, "mean_absolute_difference_as_percent_of_the_mean_size": 14.9, "mean_absolute_difference_in_changes_between_members_as_percent_of_their_mean_size": 21.7}, "LDA against r²SCAN+rVV10": {"on_each_member's_sign": {"agree": 3, "disagree": 0}, "on_each_pair's_order": {"agree": 2, "disagree": 0, "too_close_to_tell": 1}, "mean_difference": -0.413, "mean_absolute_difference_as_percent_of_the_mean_size": 17.2, "mean_absolute_difference_in_changes_between_members_as_percent_of_their_mean_size": 17.4}, "HSE06 against r²SCAN+rVV10": {"on_each_member's_sign": {"agree": 3, "disagree": 0}, "on_each_pair's_order": {"agree": 2, "disagree": 0, "too_close_to_tell": 1}, "mean_difference": 1.18, "mean_absolute_difference_as_percent_of_the_mean_size": 49.1, "mean_absolute_difference_in_changes_between_members_as_percent_of_their_mean_size": 17.4}, "dielectric-dependent hybrid against r²SCAN+rVV10": {"on_each_member's_sign": {"agree": 3, "disagree": 0}, "on_each_pair's_order": {"agree": 2, "disagree": 0, "too_close_to_tell": 1}, "mean_difference": 1.02, "mean_absolute_difference_as_percent_of_the_mean_size": 42.2, "mean_absolute_difference_in_changes_between_members_as_percent_of_their_mean_size": 147.8}}}]}